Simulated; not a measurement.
{"step": "CH3OH* → CH2OH* + H*", "covered_by": "(Cp)*, 4 in the cell, or 2.3 a nm²", "abbreviations": {"Cp": "cyclopentadienyl, C5H5"}, "face": "Mo(110)", "about": "Part of a network of reactions for the thermal atomic layer deposition of Mo on itself. The slab was cut from the crystal at rev-vdW-DF2's lattice (a = 3.149 Å), and is 6.7 Å thick, with its lowest 50% of atoms held. In rev-vdW-DF2's tests of this slab with Cl, CO and an adatom, a finer k-mesh than the energies' moved an energy of adsorption by up to 0.03 eV (1.5%), a wider cell (where the site was the same) by 0.02 eV (0.8%), and more held layers by 0.02 eV (0.9%), where the percentages are of those energies' mean size. ", "method": "Plane-wave PAW DFT in our DFT code. rev-vdW-DF2 made the structures and vibrations, from starts that learned potentials proposed, and r²SCAN+rVV10, optB88-vdW and RPBE are single points on those structures. optB88-vdW is close kin to rev-vdW-DF2, so their agreement shows little. RPBE has no dispersion, so it binds large fragments too weakly, to the slab and to each other. A star marks what is adsorbed. Energies are electronic, with no zero-point energy unless they say so. PET-MAD ran with D3 dispersion. The slab is Mo100, with its lowest 50 atoms held, in a cell of 1.75 nm² by 25 Å, with a dipole correction. Its k-mesh is 2×2 shifted for structures and 3×3 for energies, which are extrapolated from a Gaussian smearing of 0.2 eV. Each energy had a search for lower electronic states. rev-vdW-DF2's also tested for a magnet, and the other methods have spin only where it found one. In a bond or a structure the slab's atoms are marked (s) and the layer's (l), and z is from the slab's highest atom under the layer alone. Atoms count as bonded within 1.22 times the sum of their covalent radii plus 0.1 Å, and hollows of different stacking aren't told apart. Wavenumbers are with the slab held still, so by the reduced mass the stretch of a bond to one of its atoms is too low, by up to about half where that atom is much the lighter. The layer is held still too, so the stretch of a heavy atom's bond to one of its light atoms can be several times too low. The layer's copies are spectators, and whatever the equation names is added to them. Every structure has that same count, which stay whole on the slab but are arranged anew, and its energy is taken against the layer alone, as its own search arranged it, which needn't be the lowest way. What is added can squeeze the spectators into the rest of a small cell, which can cost more than on a wide face at this coverage. Only a metal atom that is added, bare or in a complex, may bond to spectators, and not if one of its ligands is their like. Any other bond to one counts as another species, and so as another step. Whether such a layer would form, or last at a process's temperature, isn't tested here. Each reactant and product is at its lowest found, in a cell of its own with the whole layer.", "the_layer_alone_in_rev-vdW-DF2": {"copies_by_their_bonds": {"C to 1 Mo; C to 2 Mo (×4)": 4}}, "search": "The learned potential PET-MAD began 18 scans and 40 guesses with the bonds half made, tried tops in 112 further arrangements of the spectators, and refined the lowest. DFT tried 3 of its lowest paths, and a lower one may exist. Moves between sites, of the spectators too, are taken to be faster than the step.", "known_errors": ["Against 15 barriers of small molecules on Ru, Rh, Ir and NiAl, derived from measurements (three are those of functionals that match molecular beams, one of them RPBE), the mean absolute error was 0.41 eV (46% of the mean size) in rev-vdW-DF2, 0.50 (55%) in r²SCAN+rVV10, 0.35 (39%) in optB88-vdW and 0.16 (18%) in RPBE. On average rev-vdW-DF2 put the 7 from the gas 0.56 eV (77%) too low, the 5 splittings on the surface 0.29 eV (31%) too low and the 3 recombinations 0.28 eV (22%) too high. In rev-vdW-DF2, 29 differences between them of over 0.2 eV (0.87 on average) were 58% off, and 86% had the right sign. So rev-vdW-DF2 missed our pass mark (0.2 eV and 25%, with differences under 50% off and 85% right in sign). RPBE met it. Trends between faces are barely tested. No measured case had a halogen, a precursor or a large ligand, or was on Mo or a silicide.", "That check is of clean faces. Among spectators only two values were checked, water's binding among O on Ru and CO's barrier to burning among O on Rh (with 0.44 of a layer, against the measured 0.5), and the mean absolute error was 0.18 eV (20% of the mean size) in rev-vdW-DF2, 0.33 (37%) in r²SCAN+rVV10, 0.18 (21%) in optB88-vdW and 0.27 (30%) in RPBE. These are too few for a pass.", "A lower arrangement may exist. A fragment that is no step's reactant has seldom had such a start.", "Of 161 random states and tops on covered faces, a search twice as long from another seed found one lower by over 0.1 eV for 29 (18%), by 1.12 eV at most, and only a higher one for 25. It found one for 1 of the 2 that had none.", "In 14 random cases with no spin in the narrower cells, VASP's r²SCAN+rVV10 gave the saddles' heights over their two ends within 0.008 eV of this program's on average (1.0% of their mean size), and 0.04 eV at worst."], "outcome": "The top is a saddle that was converged on DFT's forces, with a negative curvature along its mode. DFT relaxations from its two sides gave the structures before and after it. Those could stop at 0.05 eV/Å, so either may be a shelf and no true minimum.", "top_above_the_reactants_eV": {"covered": {"rev-vdW-DF2": 0.74, "r²SCAN+rVV10": 0.76, "optB88-vdW": 0.85, "RPBE": 0.94, "range": "0.20 eV, 24% of their mean size (0.11 eV without RPBE)"}, "clean": {"rev-vdW-DF2": 0.69, "r²SCAN+rVV10": 0.72, "optB88-vdW": 0.78, "RPBE": 0.91}}, "top_above_the_free_molecule_eV": {"covered": {"rev-vdW-DF2": 0.0, "r²SCAN+rVV10": -0.08, "optB88-vdW": 0.04, "RPBE": 1.07, "range": "1.15 eV, 387% of their mean size (0.12 eV without RPBE)", "signs": "differ"}, "clean": {"rev-vdW-DF2": -0.15, "r²SCAN+rVV10": -0.25, "optB88-vdW": -0.09, "RPBE": 0.63}}, "top_above_the_products_eV": {"covered": {"rev-vdW-DF2": 1.24, "r²SCAN+rVV10": 1.41, "optB88-vdW": 1.26, "RPBE": 1.1, "range": "0.31 eV, 25% of their mean size (0.17 eV without RPBE)"}, "clean": {"rev-vdW-DF2": 1.25, "r²SCAN+rVV10": 1.38, "optB88-vdW": 1.25, "RPBE": 1.17}}, "reaction_energy_eV": {"covered": {"rev-vdW-DF2": -0.5, "r²SCAN+rVV10": -0.65, "optB88-vdW": -0.41, "RPBE": -0.16, "range": "0.49 eV, 114% of their mean size (0.24 eV without RPBE)", "signs": "agree"}, "clean": {"rev-vdW-DF2": -0.56, "r²SCAN+rVV10": -0.66, "optB88-vdW": -0.47, "RPBE": -0.26}}, "rise_of_the_top_from_the_clean_face_eV": {"rev-vdW-DF2": 0.15, "r²SCAN+rVV10": 0.17, "optB88-vdW": 0.13, "RPBE": 0.43, "range": "0.30 eV, 136% of their mean size (0.04 eV without RPBE)", "signs": "agree"}, "rates": {"about": "By transition-state theory, at kT/h over the highest in free energy of the top and the two sides, with no tunnelling, diffusion or count of equivalent paths. Where two fragments meet, a constant is per site, and is to be multiplied by both coverages. The adsorbate's atoms vibrate harmonically on a rigid slab, with imaginary modes and those under 50 cm⁻¹ raised to that, which understates the entropy of what is loosely bound. They leave out the layer's own vibrations and the entropy of its arrangements.", "°C": [200, 300, 400], "forward": {"rev-vdW-DF2_zero_point_change_to_the_top_eV": -0.18, "rev-vdW-DF2_prefactor_over_the_top_at_300_°C_per_s": "2.0e+12", "log10_rate_constant_per_s": {"rev-vdW-DF2": [6.2, 7.3, 8.1], "r²SCAN+rVV10": [6.0, 7.2, 8.0], "optB88-vdW": [5.1, 6.4, 7.3], "RPBE": [4.1, 5.6, 6.6], "range": [2.1, 1.7, 1.5], "range_without_RPBE": [1.1, 0.9, 0.8]}}, "backward": {"rev-vdW-DF2_zero_point_change_to_the_top_eV": 0.01, "rev-vdW-DF2_prefactor_over_the_top_at_300_°C_per_s": "1.4e+13", "log10_rate_constant_per_s": {"rev-vdW-DF2": [-0.2, 2.2, 3.8], "r²SCAN+rVV10": [-2.0, 0.7, 2.6], "optB88-vdW": [-0.4, 2.0, 3.7], "RPBE": [1.3, 3.4, 4.9], "range": [3.3, 2.7, 2.3], "range_without_RPBE": [1.8, 1.5, 1.2]}}, "from_the_gas": {"about": "Of an ideal gas that is trapped at every collision, and then either leaves or takes this step, on 15 sites a nm². It assumes a free way to where the path begins, which may be a ready hole in the layer, so the real chance may be orders of magnitude lower.", "collisions_per_site_and_s_at_10_Pa": [14000.0, 13000.0, 12000.0], "log10_chance_per_collision_if_the_way_in_is_free": {"rev-vdW-DF2": [-3.1, -3.2, -3.2], "r²SCAN+rVV10": [-2.2, -2.5, -2.6], "optB88-vdW": [-3.5, -3.5, -3.5], "RPBE": [-14.4, -12.5, -11.2], "range": [12.2, 10.0, 8.6], "range_without_RPBE": [1.3, 1.0, 0.9]}}}, "in_rev-vdW-DF2": {"apart": {"CH3OH*": "O to 1 Mo", "CH2OH*": "C to 2 Mo; H to 1 Mo; O to 1 Mo", "H*": "H to 3 Mo"}, "along_the_path": {"before": {"eV_against_the_top_on_the_structures_mesh": -0.68, "parting_C1–H3_Å": 1.1, "bonded": "O to 1 Mo"}, "top": {"eV_against_the_top_on_the_structures_mesh": 0.0, "parting_C1–H3_Å": 1.45, "bonded": "C to 1 Mo; H to 1 Mo; O to 1 Mo"}, "after": {"eV_against_the_top_on_the_structures_mesh": -1.26, "parting_C1–H3_Å": 2.81, "bonded": "C to 2 Mo; H to 1 Mo; H to 3 Mo; O to 1 Mo"}}, "at_the_top": {"bonds_to_the_slab_Å": {"C1–Mo(s)": [2.42], "H3–Mo(s)": [1.86], "O5–Mo(s)": [2.32]}, "own_bonds_Å": {"C1–H2": 1.1, "C1–H4": 1.1, "C1–O5": 1.45, "O5–H6": 0.99}, "bader_charge_e": -0.43, "bader_charges_e": {"C1": 0.2, "H2": 0.04, "H3": -0.14, "H4": 0.01, "O5": -1.08, "H6": 0.53}, "work_function_eV": {"the_layer_alone": 3.47, "with_it": 3.48}, "wavenumbers_cm-1": "1081i 133 154 190 264 344 396 645 762 895 1021 1136 1267 1363 1578 2912 2972 3361", "to_the_nearest_spectators_Å": ["H2–H(l) 2.10", "H6–H(l) 2.32", "H3–H(l) 2.35"], "structure_Å": "C1 0.00 0.00 2.22; H2 0.95 0.56 2.30; H3 -1.13 0.04 1.33; H4 -0.61 0.20 3.12; O5 0.38 -1.40 2.18; H6 -0.44 -1.95 2.18; Mo(s) -0.14 0.75 -0.08; Mo(s) 0.84 -1.83 -0.05; H(l) 1.05 2.61 2.71; H(l) -0.34 -4.19 2.77; H(l) -2.39 1.63 2.53"}}, "notes": ["Some of the clean face's values are from a cell of another width.", "In RPBE the reactant lies above the free molecule at this structure, so barriers and rates from that state mean little there."], "doubts": ["The barrier to getting through the layer from the gas has no estimate here, and may be what limits this step."], "run_times": ["a search for a fragment's layers with the learned potential PET-MAD (190 atoms): 2,971 s on 16 vCPUs (AMD EPYC).", "anneals by molecular dynamics, and relaxations with a learned potential, and not DFT (140 atoms): 164 s on one shared H100.", "relaxations with a learned potential, and not DFT (140 atoms): 1 s on one shared H100.", "rev-vdW-DF2 relaxation of a slab in our DFT code, 4 runs (140 atoms): 162 to 389 s each on 16 vCPUs (AMD EPYC).", "rev-vdW-DF2 single point on a slab in our DFT code, with a search for lower electronic states, 2 runs (140 atoms): 88 to 511 s each on 16 vCPUs (AMD EPYC).", "a search for a fragment's poses with the learned potential PET-MAD (106 atoms): 229 s on 16 vCPUs (AMD EPYC).", "a search for a step's saddles with the learned potential PET-MAD, 2 runs (106 to 146 atoms): 1,383 to 1,917 s each on 16 vCPUs (AMD EPYC, Intel Xeon).", "a search for a fragment's poses among spectators with the learned potential PET-MAD (146 atoms): 1,082 s on 16 vCPUs (AMD EPYC).", "rev-vdW-DF2 search for a saddle and its ends in our DFT code, with the learned potential PET-MAD choosing the steps (146 atoms): 2,486 s on 16 vCPUs (AMD EPYC).", "r²SCAN+rVV10 single point on a slab in our DFT code, with a search for lower electronic states, 2 runs (140 to 146 atoms): 330 to 1,616 s each on 16 vCPUs (AMD EPYC, Intel Xeon).", "optB88-vdW single point on a slab in our DFT code, with a search for lower electronic states, 2 runs (140 to 146 atoms): 108 to 247 s each on 16 vCPUs (AMD EPYC, Intel Xeon).", "RPBE single point on a slab in our DFT code, with a search for lower electronic states, 2 runs (140 to 146 atoms): 78 to 164 s each on 16 vCPUs (AMD EPYC, Intel Xeon).", "a run of our DFT code that needed more memory (146 atoms): 479 s on 16 vCPUs (AMD EPYC).", "rev-vdW-DF2 single point on a slab in our DFT code, with a search for lower electronic states (146 atoms): 523 s on 32 vCPUs (AMD EPYC).", "rev-vdW-DF2 force constants of an adsorbate by finite differences in our DFT code (146 atoms): 1,705 s on 16 vCPUs (Intel Xeon)."]}